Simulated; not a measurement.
{"material": "amorphous As₂₃Te₇₇", "family": "infrared chalcogenide glasses", "design": {"base": "Te", "second": "As", "second_percent": 23, "third": null, "third_percent": 0, "fourth": null, "fourth_percent": 0}, "nominal_atomic_percent": {"As": 23.0, "Te": 77.0}, "method": "One cell of this glass. A learned potential (a NEP) made a melt of about 100 atoms at 1400 K. The DFT code then cooled it on r²SCAN+rVV10's own forces, from 1200 to 300 K at 14 K/ps under 0.3 GPa, at Γ, with large-core PAW datasets, a cutoff of 300 eV, a smearing of 0.15 eV, steps of 12 fs and a loose convergence of the electrons. It then relaxed the atoms and the volume at 0 K, with its usual datasets. One cell's values scatter about the glass's. The load was chosen to bring six trial glasses near their measured densities when a learned potential cooled them. So fast a quench leaves more disorder than a real glass has, and the composition may really crystallise or unmix. The DFT code calculated the cells in r²SCAN+rVV10 at Γ, without spin. A cell counts as relaxed if no force is over 0.15 eV/Å. A learned potential proposes how the ions follow a strain or a field, and directions in which it slides are pinned. That can leave one cell's modulus a fifth too high. The moduli are Voigt's averages, an upper bound. Neighbours are counted within 0.4 Å of the sum of their covalent radii but not across four-membered rings, and their means are over the atoms. The mean bond length averages each kind of bond's median. The formation energy is from the elements' crystals, in the same build and at the same cutoff but on their own k-meshes, with no correction. The electrons' responses are plain r²SCAN's. ε∞ and the Born charges are by perturbation theory, on a shifted 2×2×2 mesh. The spectrum is the DFT code's, of independent electrons on a 2×2×2 mesh, with the empty bands raised by HSE06's shift. Tauc's line is fitted where α is 100,000 to 400,000 per cm. The index is at 1550 nm, from that spectrum alone. The index leaves out the defects' absorption, below the Tauc gap or under 0.25 eV in r²SCAN. From that cut up to the foot of the range of Tauc's fit, or to 0.2 eV above the cut if that is higher, ε₂ is capped by a curve of Tauc's form, (1 − cut/E)², which is scaled to meet the spectrum there, so that ε₂ falls to zero with no step. That shape is a choice. The cut, and the share of ε₂ that the cap keeps, are the whole glass's. A nearly gapless cell's index can be a fifth from the others'. The gap between a cell's HSE06 levels is left out where its gap at Γ in r²SCAN+rVV10 is under 0.25 eV, as such a cell may have a lower state with spin.", "check_against_measurements": "None of these values has been checked against measurements.", "atoms_in_the_cell": {"As": 22, "Te": 75}, "density_g_per_cm3": 5.509, "youngs_modulus_gpa": null, "mean_coordination": 2.289, "mean_bond_length_angstrom": 2.716, "formation_energy_ev_per_atom": 0.111, "refractive_index": 4.35, "tauc_gap_ev": 0.775, "bulk_modulus_gpa": null, "shear_modulus_gpa": null, "hse06_gap_between_levels_at_gamma_ev": null, "failures": ["It gave no response to a field. Its gap in r²SCAN is under 0.25 eV, at Γ or on a 2×2×2 mesh, which is too narrow for a response to a field."], "structure_relaxed_by_dft": {"cubic_cell_side_angstrom": 15.01, "positions_angstrom": {"As": [[7.786, 8.423, 2.004], [0.756, 10.251, 0.661], [14.883, 7.655, 9.815], [12.761, 4.738, 11.51], [1.304, 1.267, 11.207], [8.644, 14.687, 12.104], [9.559, 8.079, 11.557], [8.896, 14.316, 3.903], [13.362, 11.46, 9.716], [4.405, 0.306, 9.35], [12.02, 8.488, 11.747], [1.123, 11.427, 5.761], [9.728, 11.243, 3.605], [4.989, 8.061, 8.234], [10.151, 12.991, 11.121], [3.813, 10.031, 14.155], [7.959, 12.268, 4.964], [5.975, 11.979, 3.449], [14.508, 10.06, 4.465], [1.721, 8.629, 14.014], [9.787, 2.54, 10.581], [12.559, 6.758, 10.066]], "Te": [[0.263, 5.942, 7.843], [13.548, 11.803, 2.739], [3.313, 13.977, 0.572], [13.147, 1.029, 12.797], [9.899, 7.636, 0.626], [3.014, 14.884, 5.118], [14.312, 1.522, 5.767], [12.759, 4.114, 1.227], [9.052, 8.759, 4.404], [8.982, 6.184, 13.301], [5.57, 14.362, 6.07], [9.718, 9.618, 7.829], [6.69, 13.995, 0.41], [8.482, 2.843, 1.448], [10.768, 11.837, 13.393], [8.653, 10.17, 12.908], [6.498, 6.2, 2.813], [8.058, 0.718, 9.759], [14.324, 10.641, 12.014], [10.948, 1.794, 14.386], [6.291, 9.167, 10.266], [5.158, 3.759, 8.404], [13.485, 4.081, 5.282], [0.563, 14.062, 14.978], [10.093, 5.305, 2.725], [10.392, 3.211, 4.725], [6.597, 4.13, 14.919], [5.715, 8.23, 13.968], [14.191, 6.364, 2.215], [8.006, 4.572, 10.755], [2.374, 6.472, 0.392], [6.46, 2.901, 12.435], [9.771, 0.38, 6.188], [14.971, 2.926, 0.022], [6.64, 0.53, 3.513], [5.473, 9.767, 4.848], [2.003, 3.775, 11.371], [11.02, 3.394, 8.409], [12.837, 7.264, 13.883], [0.138, 0.837, 2.144], [0.394, 13.058, 9.2], [4.833, 3.692, 4.135], [7.33, 11.103, 8.632], [7.7, 6.239, 6.147], [11.557, 7.509, 3.959], [2.689, 9.302, 8.424], [8.084, 3.488, 6.313], [14.466, 13.274, 6.568], [11.923, 14.88, 10.559], [4.495, 12.865, 8.537], [10.299, 12.996, 7.606], [0.022, 5.242, 12.769], [1.9, 1.049, 8.603], [4.083, 1.622, 0.191], [1.338, 8.982, 2.922], [4.102, 5.997, 9.585], [1.999, 7.598, 6.35], [4.09, 6.055, 13.289], [7.141, 11.257, 1.168], [3.218, 3.066, 6.559], [3.711, 10.865, 11.614], [13.797, 9.378, 8.147], [2.27, 12.663, 3.719], [12.599, 0.469, 3.191], [3.646, 0.177, 11.9], [9.483, 6.898, 8.215], [1.458, 12.456, 12.221], [4.374, 8.017, 2.977], [11.618, 11.977, 5.312], [0.83, 5.157, 4.113], [2.913, 3.222, 2.195], [13.617, 3.317, 9.452], [11.183, 14.536, 0.912], [13.187, 9.73, 0.764], [6.498, 13.309, 12.674]]}}, "notes_on_the_results": {"why_null": "Values of hse06_gap_between_levels_at_gamma_ev that aren't known to be sound are left out. Values of youngs_modulus_gpa, bulk_modulus_gpa and shear_modulus_gpa that aren't known to be sound are left out."}, "run_times": ["melt and quench on a learned NEP in LAMMPS, and an anneal on PET-MAD-S 1.6, of which only 4 hot melts are used here, 6 runs (97 to 103 atoms): 980 to 1,269 s each on 4 vCPUs (AMD EPYC).", "r²SCAN+rVV10 dynamics in the DFT code, for one of a quench's four stages, 16 runs (97 to 103 atoms): 142 to 230 s each on one H100.", "r²SCAN+rVV10 relaxation, 4 runs (97 to 103 atoms): 447 to 720 s each on 8 vCPUs (AMD EPYC, Intel Xeon).", "r²SCAN optical spectrum and HSE06 levels in the DFT code, 4 runs (97 to 103 atoms): 155 to 479 s each on 16 vCPUs (AMD EPYC, Intel Xeon).", "r²SCAN+rVV10 elastic constants in the DFT code, with the ions' moves proposed by the learned potential PET-MAD-S 1.6, 4 runs (97 to 103 atoms): 260 to 777 s each on 16 vCPUs (AMD EPYC, Intel Xeon).", "r²SCAN response to a field in the DFT code, 3 runs (97 to 103 atoms): 25 to 26 s each on one H100.", "r²SCAN+rVV10 force constants in the DFT code, along moves proposed by the learned potential PET-MAD-S 1.6, 3 runs (97 to 103 atoms): 184 to 257 s each on 16 vCPUs (AMD EPYC, Intel Xeon)."]}